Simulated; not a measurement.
{"formula": "AgCuZrSe3", "space_group": "P2_1/m", "property": "refractive index and optical absorption", "method": {"name": "r²SCAN by independent particles, moved to HSE06's gap, without excitons, local fields, phonons or spin–orbit coupling", "program": "dft", "known_error": "In our tests on 54 crystals with direct gaps over 1.2 eV, it missed the refractive index measured below the gap by 3% on average, while Abbe numbers were about a quarter too high, and absorption near the edge was often only half the measured."}, "notes": ["The onsets share the error of HSE06's gap. In our tests on nine compounds of Cu with an early transition metal, HSE06 was usually too wide, by 0.3 eV on average, and in two such oxides of Ag it was within 0.25.", "Coordinates of k are in the reciprocal axes of the conventional cell.", "The remaining notes are on the crystal's structure and ground state.", "r²SCAN puts Cu's and Ag's filled d levels too high, so such a compound's gap is typically 0.6 to 1.1 eV too narrow, and can close."], "caution": "Some of these results are doubtful; see the notes after them.", "values": {"refractive_index_at_long_wavelengths": 3.22, "electronic_permittivity": 10.4, "refractive_index_at_589_nm": 4.08, "refractive_index_at_589_nm_by_polarisation": {"at 10° from a": 3.95, "at 25° from c": 4.11, "along b": 4.23}, "birefringence_at_long_wavelengths": 0.348, "birefringence_at_589_nm": 0.282, "abbe_number": null, "onset_of_direct_absorption_at_1_per_μm_eV": 1.34, "onset_above_band_gap_eV": 0.46, "onset_of_direct_absorption_at_10_per_μm_eV": 2.09, "direct_absorption_at_589_nm_per_μm": 10, "efficiency_of_an_ideal_solar_cell_0.5_μm_thick_by_direct_absorption_percent": 20.4}, "structure": {"cell": {"a": 7.7, "b": 3.835, "c": 9.183, "beta": 104.47}, "sites": [["Ag", "2e", 0.1505, 0.25, 0.1634], ["Cu", "2e", 0.4191, 0.25, 0.9057], ["Zr", "2e", 0.8058, 0.25, 0.3268], ["Se", "2e", 0.4192, 0.25, 0.647], ["Se", "2e", 0.751, 0.25, 0.0264], ["Se", "2e", 0.9247, 0.25, 0.6427]], "relaxed_in": "r²SCAN", "starting_structure": "a calculated one from the Open Quantum Materials Database"}, "ground_state": {"method": "r²SCAN", "program": "dft", "energy_above_hull_meV_per_atom": 24, "magnetic_order": "none"}, "notes_on_the_results": {"notes": ["Every transition is moved up by 0.49 eV, which makes the least direct gap 1.07 eV, as in HSE06. The band gap in HSE06 is 0.88 eV, and without phonons nothing is absorbed between the two.", "The transition across r²SCAN's least direct gap, at a point near k = (0.07, 0, 0.46), is weak: its Kane energy 2|p|²/m is 0.07 eV, as a mean over polarisations. The first transition at that point whose mean Kane energy is 1 eV or more lies 1.43 eV higher.", "Some polarisation reaches 1 per μm at 1.10 eV, and at 1.81 eV all of them do, a spread of 0.71 eV. The first polarisation lies along b and the last at 27° from c, 90° apart.", "Up to 8 eV, the mean ε₂, smoothed by 0.1 eV, has peaks of 15 at 2.9 eV and 9.4 at 5.2 eV.", "Light of 589 nm lies above the direct gap, so the index there is the real part of a complex one, which we haven't tested and which can change fast with the wavelength. The mean index rises by 0.2688 from 656 to 486 nm, for an Abbe number of 11.5, which doesn't count, since the crystal absorbs at or near those wavelengths.", "Sunlight (AM1.5G) offers 52.1 mA/cm² above the band gap of 0.88 eV, of which a film 500 nm thick on a mirror, with no reflection at its front, absorbs 37.8 by direct transitions. With only the radiative loss of a perfect absorber with that gap, a film's efficiency would be 20.4%."]}, "run_times": {"this_property": ["HSE06 single point with band energies (12 atoms, 70 k-points, bands at 6 k-points): 47 s on 16 vCPUs (AMD EPYC).", "HSE06 single point (12 atoms, 70 k-points): 36 s on 16 vCPUs (AMD EPYC).", "r²SCAN single point with independent-particle optics (12 atoms, 120 k-points, 158 bands, k·p interpolation between the k-points): 1.9 min on 4 vCPUs (AMD EPYC).", "r²SCAN single point with independent-particle optics (12 atoms, 120 k-points, 1 k-point for the optics, 28 empty bands): 41 s on 4 vCPUs (AMD EPYC).", "Together these used 32 vCPU-minutes."]}}